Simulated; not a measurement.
{"formula": "HfPd7Au4", "space_group": "P-1", "property": "Mössbauer parameters", "of": {"nucleus": "197Au"}, "method": {"name": "r²SCAN", "program": "dft", "known_error": "Those of linear gold(I) were 11 to 38% too small, and those of square-planar gold(III) up to 1.9 mm/s off, most of all where the measured one is near zero."}, "notes": ["Spin–orbit coupling is left out, which can move the gradients at and beside Hf and Au. In our tests it moved some heavy elements' by next to nothing, and Bi's in Bi₂Se₃ by over half."], "caution": "Some of these results are doubtful; see the notes after them.", "structure": {"cell": {"a": 4.893, "b": 5.694, "c": 7.509, "alpha": 101.85, "beta": 109, "gamma": 90.47}, "sites": [["Hf", "1a", 0, 0, 0], ["Pd", "1c", 0, 0.5, 0], ["Pd", "2i", 0.003, 0.6762, 0.6766], ["Pd", "2i", 0.4926, 0.0786, 0.3261], ["Pd", "2i", 0.4972, 0.2484, 0.0006], ["Au", "2i", 0.0018, 0.171, 0.6665], ["Au", "2i", 0.5005, 0.4213, 0.668]], "relaxed_in": "r²SCAN", "starting_structure": "a calculated one from the Alexandria database"}, "values": {"sites": {"Au1": {"isomer_shift_mm_per_s": null, "quadrupole_splitting_mm_per_s": 1.0, "Vzz_1e21_V_per_m2": 9.29, "asymmetry": 0.25, "Vzz_axis": "along its bonds to Hf and Pd"}, "Au2": {"isomer_shift_mm_per_s": null, "quadrupole_splitting_mm_per_s": -0.23, "Vzz_1e21_V_per_m2": -2.18, "asymmetry": 0.24, "Vzz_axis": "at 47° to its shortest bond (to Pd)"}}}, "ground_state": {"method": "r²SCAN", "program": "dft", "energy_above_hull_meV_per_atom": 19, "magnetic_order": "none"}, "notes_on_the_results": {"notes": ["The parameters are for atoms at rest. Velocities are for the γ ray of 77.3 keV. The splitting has the sign of eQVzz, for the ground level's tabulated quadrupole moment Q of +547 mb (Stone, IAEA, INDC(NDS)-0833, 2021). A site's number counts its element's sites in the structure's order.", "At Au1 the isomer shift comes out as +1.39 mm/s.", "At Au2 the isomer shift comes out as +0.62 mm/s.", "At Au2, a coarser mesh of k-points changes the quadrupole splitting by 0.02 mm/s.", "By Löwdin's projections in the DFT code, Au1's d orbitals hold 9.69 electrons, and dxy + dx²−y² − (dxz + dyz)/2 − dz² is +0.05, with z along the axis of Vzz; Au2's d orbitals hold 9.72 electrons, and dxy + dx²−y² − (dxz + dyz)/2 − dz² is −0.01, with z along the axis of Vzz. These counts move charge from anions to cations, so they compare only between sites with like neighbours, and to about 0.03 electron. A positive imbalance makes Vzz more positive, but uneven p orbitals, which aren't counted, often outweigh it.", "The isomer shift is against a source in Pt, from the density at the nucleus by a straight line that is fitted to the measured shifts of 12 sites. It misses those by nearly a fifth of their range, so the shift isn't given as a value."]}, "run_times": {"this_property": ["r²SCAN single point with electric field gradients (12 atoms, 1,056 k-points): 4.0 min on 16 vCPUs (Intel Xeon).", "r²SCAN single point with electric field gradients on a coarser k-mesh as a check (12 atoms, 480 k-points): 51 s on 16 vCPUs (Intel Xeon).", "r²SCAN single point (12 atoms, 480 k-points): 61 s on 16 vCPUs (Intel Xeon).", "Together these used 95 vCPU-minutes."]}}